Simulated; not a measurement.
{"formula": "KAu3S2", "space_group": "P-3m1", "property": "Mössbauer parameters", "of": {"nucleus": "197Au"}, "method": {"name": "r²SCAN+rVV10", "program": "dft", "known_error": "Those of linear gold(I) were 11 to 38% too small, and those of square-planar gold(III) up to 1.9 mm/s off, most of all where the measured one is near zero."}, "notes": ["Spin–orbit coupling is left out, which can move the gradients at and beside Au. In our tests it moved some heavy elements' by next to nothing, and Bi's in Bi₂Se₃ by over half.", "The remaining notes are on the crystal's structure and ground state.", "The gap in r²SCAN+rVV10 is typically 20 to 30% too narrow, by our tests.", "With spin–orbit coupling a gap in r²SCAN+rVV10 is usually too narrow, so it needn't be nearer the real one than the gap without."], "caution": "The crystal's structure or ground state is in some doubt; see the notes after the results.", "values": {"sites": {"Au": {"isomer_shift_mm_per_s": null, "quadrupole_splitting_mm_per_s": -4.43, "Vzz_1e21_V_per_m2": -41.6, "asymmetry": 0.14, "Vzz_axis": "towards a neighbouring S"}}}, "structure": {"cell": {"a": 5.961, "c": 4.959}, "sites": [["K", "1a", 0, 0, 0], ["Au", "3f", 0.5, 0, 0.5], ["S", "2d", "1/3", "2/3", 0.1791]], "relaxed_in": "r²SCAN+rVV10", "starting_structure": "a calculated one, made by putting other elements into a structure from the Materials Project or the Crystallography Open Database and relaxing it with the learned potential PET-OMat"}, "ground_state": {"method": "r²SCAN+rVV10", "program": "dft", "energy_above_hull_meV_per_atom": 31, "magnetic_order": "none"}, "notes_on_the_results": {"notes": ["The parameters are for atoms at rest. Velocities are for the γ ray of 77.3 keV. The splitting has the sign of eQVzz, for the ground level's tabulated quadrupole moment Q of +547 mb (Stone, IAEA, INDC(NDS)-0833, 2021).", "At Au the isomer shift comes out as +1.47 mm/s.", "By Löwdin's projections in the DFT code, Au's d orbitals hold 9.70 electrons, and dxy + dx²−y² − (dxz + dyz)/2 − dz² is +0.22, with z along the axis of Vzz. These counts move charge from anions to cations, so they compare only between sites with like neighbours, and to about 0.03 electron. A positive imbalance makes Vzz more positive, but uneven p orbitals, which aren't counted, often outweigh it.", "The isomer shift is against a source in Pt, from the density at the nucleus by a straight line that is fitted to the measured shifts of 12 sites. It misses those by nearly a fifth of their range, so the shift isn't given as a value.", "The remaining notes are on the crystal's structure and ground state.", "The crystal lies 31 meV per atom above another structure of this formula, one from our own calculations in space group P2_1/m."]}, "run_times": {"this_property": ["r²SCAN+rVV10 single point with electric field gradients (6 atoms, 384 k-points): 9 s on 4 vCPUs (Intel Xeon).", "r²SCAN+rVV10 single point (6 atoms, 384 k-points): 21 s on 4 vCPUs (Intel Xeon).", "Together these used 2.0 vCPU-minutes."]}}